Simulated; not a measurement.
{"film": "amorphous InGaZnO₄ (cooled at 3 K/ps)", "defect": "one added H", "method": "Plane-wave PAW DFT in VASP 6.6.1, with the potentials In_d, Ga_d_GW, Zn, O and H, at 450 eV, in a periodic amorphous cell of about 72 metal atoms, made self-consistent at the one k-point (¼, ¼, ¼). Each run begins with a rough one in PBEsol, which in a charged cell gives a BRMIX warning, as it starts from neutral atoms. Every run is a single point at a structure that r²SCAN relaxed in our DFT code, in a cell that a learned potential had quenched. A defect's structure is a minimum from a search about one site. It needn't be the lowest there, nor its charge the stable one. The cell has one defect for about 100 O, and a uniform background cancels any charge. Its O are matched to the perfect film's by the least movement, which also names any vacant site, and a distance from the defect is from the nearest of that site and its H. r²SCAN and LAK are meta-GGAs, and HSE06 is a screened hybrid. A hyperfine coupling, as ESR or ENDOR sees it, is between the cell's one unpaired electron and a nucleus, with the atoms at rest, scalar relativity and no spin–orbit coupling. It has an isotropic (Fermi contact) part and a dipolar one, and its principal values include both. The core's polarisation is included for O, and left out for the metals. The nuclear g-factors are 5.586 for ¹H, −0.758 for ¹⁷O, 1.231 for ¹¹⁵In, 1.344 for ⁶⁹Ga and 0.350 for ⁶⁷Zn, from PySCF's table. An atom's spin is that within its own sphere, so the atoms' spins add up to less than one, and H's small sphere holds only about 37% of a neutral H atom's. The spread is the share of the atoms over which the spin lies, by the participation ratio of their spins' sizes. The pattern's standard deviation is that in field of all the ESR lines together, resolved splittings included, from the couplings of all the cell's In, Ga and H, taken as those isotopes, over all directions, at a g of 2 and in a much greater field. It isn't one line's width, and where one nucleus gives most of it, ESR may see separate lines. In, Ga and Zn count as bonded to O within 2.65, 2.35 and 2.5 Å, and to H within 2.45, 2.2 and 2.25, and H to O within 1.3.", "film's_making": "The film is modelled by 8 cubic, periodic and stoichiometric cells of 168 atoms, with no surface and no hydrogen of their own. A learned potential cooled each from a melt, at 3 K/ps from 1,900 to 700 K, at no pressure. r²SCAN relaxed the cells to zero pressure, though a cube keeps a shear stress of about 1 GPa, and aged them: it put a vacancy (neutral, and +2) or a proton at each O, or a hydride beside each metal atom, relaxed, undid that and relaxed again, and kept any form that was over 0.04 eV lower with no O–O or metal–metal bond. A wider search can still find lower ones. A sputtered or ALD film isn't made so, and its structure may differ.", "known_errors": "Such a form is almost never the stable one, and many sites have none. Of about 2,100, 99% lay over the mean of the two neighbouring charges in HSE06, and a neutral H atom by 1.7 to 3.2 eV. In eight small radicals in r²SCAN, each element's largest principal values were on average within 3% of those of PySCF with all electrons. In another, whose spin lies in a p orbital of O, r²SCAN's isotropic part there was 50% too large, and HSE06's 4%. At a Zn with spin in its d shell, the core's term that is left out can exceed the isotropic coupling. In six defects' cells in r²SCAN, four k-points moved the largest isotropic coupling by at most 3%, though in three the gap closed, so a larger cell, which wasn't tried, might not hold the electron so. LAK's and HSE06's values are at r²SCAN's structure, and would differ at their own. No second code has repeated a film.", "lab_check": "Against the largest principal values at ten nuclei, of interstitial Zn in ZnSe, H in CaF₂, muonium in MgO and the radicals ZnH, GaO and InO, HSE06's median miss was 5%, with eight within 30%, which passes our bars of 15% and three quarters. r²SCAN's was 5%, and LAK's 6%. But the only Ga and In among them, in GaO and InO, were 46 and 68% too small in HSE06, 30 and 44% in r²SCAN, and 10 and 12% in LAK. We found no measured coupling of a vacancy, or in a film.", "series": "Hyperfine couplings: added H atoms in amorphous InGaZnO₄ (cooled at 3 K/ps)", "cell": {"name": "cell 4, site 108", "atoms_with_no_defect": "In24 Ga24 Zn24 O96", "side_Å": 12.76, "film's_density_g/cm³": 5.88}, "charge": "0", "hydrogen_is": "H on metal", "atoms_within_4_Å_of_the_defect_or_described_below,_by_their_numbers_in_this_cell,_xyz_in_Å": "H 168: 0.00 0.00 0.00; Zn 69: 0.32 1.05 -1.44; Zn 70: 1.08 0.03 1.84; O 72: 2.30 -0.28 0.37; O 85: -0.24 1.52 1.83; O 104: -0.59 -2.29 -0.63; O 97: -1.61 1.04 -1.65; In 12: 1.49 -1.89 -0.89; O 158: 1.22 -0.37 -2.33; O 116: 0.04 -1.54 2.33; Zn 68: -2.12 1.31 1.31; O 130: -2.70 -0.48 0.66; O 108: 1.06 2.63 -0.50; In 4: -1.62 -2.33 1.21; Ga 47: -2.91 -0.28 -1.16; Zn 50: 2.84 1.55 -0.37; Ga 37: 0.54 3.12 1.22; Ga 35: -2.37 2.88 -1.39", "about_this_form": ["This form is a minimum in r²SCAN, but not in HSE06. Relaxing it in HSE06 in our DFT code led to another structure, with a move of 2.0 Å and a formation energy about 2.4 eV lower, whose highest electron lies in the conduction band. All values here, HSE06's included, are at r²SCAN's structure."], "electrons": "one fewer than O²⁻, OH⁻, H⁻ and H₂ need, as with a neutral H atom or a hole on O", "energy_over_the_mean_of_the_two_neighbouring_charges'_forms_(at_−1,_the_one_that_was_searched_as_H⁻_on_metal)_in_HSE06_in_dft,_which_is_positive_if_this_form_is_never_the_stable_one_eV": 1.95, "spin's_spread": {"r²SCAN": 0.033, "LAK": 0.034, "HSE06": 0.029}, "atom_with_the_most_spin_in_its_sphere": {"r²SCAN": "H 168", "LAK": "H 168", "HSE06": "H 168"}, "nuclei,_which_are_any_H_and_the_atoms_with_the_most_spin_or_contact_density": [{"nucleus": "¹H of atom 168", "neighbours_(and_how_many_O_each_metal_has)": "Zn at 1.81 Å (4 O), Zn at 2.13 Å (4 O); nearest O at 2.35 and 2.39 Å", "spin_in_s,_p_and_d": {"r²SCAN": "0.273 0.001 0.000", "LAK": "0.275 0.001 0.000", "HSE06": "0.293 0.001 0.000"}, "isotropic_coupling_MHz": {"r²SCAN": 1056, "LAK": 1056, "HSE06": 1112}, "principal_values_MHz": {"r²SCAN": [1052, 1054, 1060], "LAK": [1053, 1055, 1060], "HSE06": [1108, 1110, 1117]}}, {"nucleus": "¹⁷O of atom 72", "neighbours_(and_how_many_O_each_metal_has)": "Zn at 1.94 Å (4 O), Zn at 2.05 Å (4 O), In at 2.19 Å (6 O), Zn at 2.22 Å (5 O)", "from_the_defect_Å": 2.35, "in_the_perfect_film": "Zn at 1.91 Å (4 O), Zn at 2.07 Å (4 O), Zn at 2.09 Å (4 O), In at 2.16 Å (6 O)", "moved_from_there_Å": 0.64, "spin_in_s,_p_and_d": {"r²SCAN": "0.003 0.095 0.000", "LAK": "0.003 0.102 0.000", "HSE06": "0.003 0.093 0.000"}, "isotropic_coupling_MHz": {"r²SCAN": -19.5, "HSE06": -17.7}, "principal_values_MHz": {"r²SCAN": [-1.1, -1.3, -56.0], "LAK": [-6.2, -6.5, -61.3], "HSE06": [0.2, 0.5, -53.7]}}, {"nucleus": "⁶⁷Zn of atom 69", "neighbours": "O at 1.90, 1.94, 1.99 and 2.33 Å; H at 1.81 Å; nearest metal Zn at 2.78 Å", "from_the_defect_Å": 1.81, "in_the_perfect_film": "O at 1.94, 1.95, 2.03 and 2.09 Å; nearest metal Zn at 2.67 Å", "moved_from_there_Å": 0.34, "spin_in_s,_p_and_d": {"r²SCAN": "-0.007 0.019 0.053", "LAK": "-0.008 0.018 0.056", "HSE06": "-0.006 0.022 0.045"}, "isotropic_coupling_MHz": {"r²SCAN": -37.4, "LAK": -38.9, "HSE06": -30.3}, "principal_values_MHz": {"r²SCAN": [-17.2, -46.4, -48.6], "LAK": [-18.1, -48.0, -50.5], "HSE06": [-10.6, -39.2, -41.0]}}, {"nucleus": "¹⁷O of atom 97", "neighbours_(and_how_many_O_each_metal_has)": "Ga at 1.92 Å (4 O), Zn at 1.94 Å (4 O), Ga at 2.00 Å (4 O), Ga at 2.18 Å (5 O)", "from_the_defect_Å": 2.53, "in_the_perfect_film": "Ga at 1.93 Å (4 O), Zn at 1.94 Å (4 O), Ga at 1.98 Å (4 O), Ga at 2.29 Å (5 O)", "moved_from_there_Å": 0.16, "spin_in_s,_p_and_d": {"r²SCAN": "0.002 0.050 0.000", "LAK": "0.003 0.051 0.000", "HSE06": "0.003 0.048 0.000"}, "isotropic_coupling_MHz": {"r²SCAN": -19.9, "LAK": -22.4, "HSE06": -19.4}, "principal_values_MHz": {"r²SCAN": [-9.9, -10.0, -40.0], "LAK": [-12.7, -12.8, -41.7], "HSE06": [-9.7, -9.8, -38.7]}}, {"nucleus": "¹¹⁵In of atom 12", "neighbours": "O at 2.11, 2.12, 2.14, 2.19, 2.23 and 2.52 Å; nearest metal Zn at 3.21 Å", "from_the_defect_Å": 2.56, "in_the_perfect_film": "O at 2.12, 2.13, 2.15, 2.16, 2.20 and 2.49 Å; nearest metal Zn at 2.98 Å", "moved_from_there_Å": 0.1, "spin_in_s,_p_and_d": {"r²SCAN": "-0.003 -0.004 -0.001", "LAK": "-0.003 -0.004 -0.001", "HSE06": "-0.003 -0.004 -0.001"}, "isotropic_coupling_MHz": {"r²SCAN": -74.5, "LAK": -74.0, "HSE06": -78.7}, "principal_values_MHz": {"r²SCAN": [-72.6, -74.1, -76.9], "LAK": [-71.9, -73.9, -76.3], "HSE06": [-76.7, -78.2, -81.3]}}, {"nucleus": "⁶⁷Zn of atom 70", "neighbours": "O at 1.94, 1.94, 1.99 and 2.05 Å; H at 2.13 Å; nearest metal Zn at 2.81 Å", "from_the_defect_Å": 2.13, "in_the_perfect_film": "O at 1.91, 1.94, 2.00 and 2.00 Å; nearest metal Zn at 2.78 Å", "moved_from_there_Å": 0.07, "spin_in_s,_p_and_d": {"r²SCAN": "-0.006 -0.005 0.018", "LAK": "-0.006 -0.005 0.018", "HSE06": "-0.006 -0.004 0.014"}, "isotropic_coupling_MHz": {"r²SCAN": -26.8, "LAK": -24.9, "HSE06": -26.6}, "principal_values_MHz": {"r²SCAN": [-22.8, -27.6, -30.0], "LAK": [-20.8, -25.7, -28.2], "HSE06": [-23.0, -27.5, -29.4]}}, {"nucleus": "¹¹⁵In of atom 4", "neighbours": "O at 2.10, 2.15, 2.15, 2.15, 2.21 and 2.52 Å; nearest metal Zn at 2.92 Å", "from_the_defect_Å": 3.08, "in_the_perfect_film": "O at 2.10, 2.14, 2.16, 2.16, 2.20 and 2.52 Å; nearest metal Zn at 2.93 Å", "moved_from_there_Å": 0.02, "spin_in_s,_p_and_d": {"r²SCAN": "-0.001 -0.001 0.000", "LAK": "-0.001 -0.001 0.000", "HSE06": "-0.001 -0.001 0.000"}, "isotropic_coupling_MHz": {"r²SCAN": -20.4, "LAK": -22.8, "HSE06": -20.3}, "principal_values_MHz": {"r²SCAN": [-20.0, -20.2, -21.0], "LAK": [-22.1, -22.5, -23.7], "HSE06": [-19.9, -20.1, -20.9]}}], "ESR_pattern's_standard_deviation_mT": {"whole": {"r²SCAN": 20.5, "LAK": 20.6, "HSE06": 21.6}, "without_the_nucleus_that_adds_most": {"r²SCAN": 8.1, "LAK": 8.2, "HSE06": 8.5}}, "run_times": ["r²SCAN single point with spin, and hyperfine couplings, in VASP (169 atoms): 3,051 s on 16 vCPUs (AMD EPYC).", "LAK single point with spin, and hyperfine couplings, in VASP (169 atoms): 2,428 s on 16 vCPUs (Intel Xeon).", "HSE06 single point with spin, and hyperfine couplings, in VASP (169 atoms): 2,581 s on 32 vCPUs (Intel Xeon)."]}